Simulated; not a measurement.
{"formula": "Pt3RhSe8", "space_group": "R-3m", "property": "electric field gradients and quadrupole couplings", "method": {"name": "r²SCAN+rVV10", "program": "dft", "known_error": "In our tests on 74 crystals, 83 quadrupole couplings of various elements lay typically 10% from the measured ones, and within 25% four times in five, though small ones can be far off."}, "notes": ["The gradients are for atoms at rest. Vzz is the tensor's principal value of largest size. A site's number counts its element's sites in the structure's order.", "Spin–orbit coupling is left out, which can move the gradients at and beside Pt. In our tests it moved some heavy elements' by next to nothing, and Bi's in Bi₂Se₃ by over half."], "caution": "Some of these results are doubtful; see the notes after them.", "structure": {"cell": {"a": 7.382, "c": 16.607}, "sites": [["Pt", "9d", 0.5, 0, 0.5], ["Rh", "3b", 0, 0, 0.5], ["Se", "6c", 0, 0, 0.2452], ["Se", "18h", 0.1651, 0.8349, 0.5789]], "relaxed_in": "r²SCAN+rVV10", "starting_structure": "a calculated one from the Alexandria database"}, "values": {"sites": {"Pt": {"Vzz_1e21_V_per_m2": null}, "Rh": {"Vzz_1e21_V_per_m2": 4.47, "asymmetry": 0.0, "Vzz_axis": "along c"}, "Se1": {"Vzz_1e21_V_per_m2": -4.64, "asymmetry": 0.0}, "Se2": {"Vzz_1e21_V_per_m2": -11.6, "asymmetry": 0.22}}}, "ground_state": {"method": "r²SCAN+rVV10", "program": "dft", "energy_above_hull_meV_per_atom": 39, "magnetic_order": "none"}, "notes_on_the_results": {"notes": ["In 10²¹ V/m², Vzz comes out as +8.61 (asymmetry 0.02) at Pt. That isn't given as a value, since it's what is left of large parts that cancel, on which our codes have disagreed.", "By Löwdin's projections, Rh's d orbitals hold 8.13 electrons, and dxy + dx²−y² − (dxz + dyz)/2 − dz² is +0.01, with z along the axis of Vzz. These counts move charge from anions to cations, so they compare only between sites with like neighbours, and to about 0.03 electron. A positive imbalance makes Vzz more positive, but uneven p orbitals, which aren't counted, often outweigh it.", "At Se1 and Se2, a coarser mesh of k-points may change the gradient by up to a quarter, or by 0.04 × 10²¹ V/m² where it is small.", "The remaining notes are on the crystal's structure and ground state.", "The crystal's relaxation began in space group C2/m with 12 atoms in the primitive cell, and ended within 0.03 Å of the higher symmetry of space group R-3m."]}, "run_times": {"this_property": ["r²SCAN+rVV10 single point with electric field gradients, 2 runs (12 atoms): 15 s (7×7×7 k-mesh) and 25 s (9×9×9 k-mesh) on 16 vCPUs (AMD EPYC).", "r²SCAN+rVV10 single point (12 atoms, 7×7×7 k-mesh): 27 s on 16 vCPUs (AMD EPYC).", "Together these used 18 vCPU-minutes."]}}